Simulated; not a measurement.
{"formula": "NpI3Br", "space_group": "Cmcm", "property": "effective masses", "method": {"name": "r²SCAN+rVV10 without spin–orbit coupling or phonons, as the bare bands' conductivity masses, averaged over each edge's carriers at 300 K", "program": "The DFT code and BoltzTraP2 26.3.1", "known_error": "We have no test on magnets or on bands as narrow as its electrons', whose masses depend strongly on the functional, and whose real carriers often hop as small polarons."}, "notes": ["A carrier's mass is the harmonic mean over directions.", "The distance to the next band is the least at one k-point, among the states within 0.1 eV of the edge.", "The masses are averaged over magnetic domains.", "The moments are held in their order, which a real crystal may have lost at 300 K. Another order, even of nearly the same energy, can halve or double a heavy mass.", "Values are capped at 50 mₑ. A heavier mass is only rough, and the interpolation's noise can make it far too light.", "In reality an actinide's 5f bands are much changed by spin–orbit coupling and by correlation, which are left out, so the figures for any edge that is made of them are only a rough guide.", "The remaining notes are on the crystal's structure and ground state.", "A partly filled 5f shell has several states in r²SCAN, and a calculation can end in one that is up to 0.1 eV per atom above the lowest, with another gap and another ranking of the magnetic orders.", "The ground state's moments on neptunium are the spins alone, without the orbital moments that spin–orbit coupling brings. The real moments on neptunium, and their order, may be quite different, or they may vanish.", "r²SCAN puts the filled 5f levels of neptunium too high and the empty ones too low, so the real gap may be much wider than r²SCAN's, as it was by 1.5 to 2 eV in our tests of three dioxides.", "The ground state leaves out spin–orbit coupling, which may narrow its gap.", "r²SCAN+rVV10 can choose the wrong magnetic order, or give one to a crystal that really has none."], "caution": "Some of these results are doubtful; see the notes after them.", "values": {"electron_mass_mₑ": 13, "electron_masses_by_direction_mₑ": {"along b": 6.5, "along a": 22, "along c": 29}, "electron_density_of_states_mass_mₑ": 13, "effective_density_of_conduction_states_at_300_K_per_cm3": 1.2e+21, "distance_to_the_next_conduction_band_of_its_spin_eV": 0.0, "hole_mass_mₑ": 2.8, "hole_masses_by_direction_mₑ": {"along a": 1.4, "along b": 2.7, "along c": "over 50"}, "hole_density_of_states_mass_mₑ": 4.2, "effective_density_of_valence_states_at_300_K_per_cm3": 2.2e+20, "distance_to_the_next_valence_band_of_its_spin_eV": 0.0}, "structure": {"cell": {"a": 4.418, "b": 17.664, "c": 10.995}, "sites": [["Np", "4c", 0, 0.1182, 0.25], ["I", "4c", 0, 0.9541, 0.25], ["I", "8f", 0, 0.3822, 0.5561], ["Br", "4c", 0, 0.2681, 0.25]], "relaxed_in": "r²SCAN+rVV10", "starting_structure": "a calculated one from the Alexandria database"}, "ground_state": {"method": "r²SCAN+rVV10", "program": "dft", "energy_above_hull_meV_per_atom": 94, "magnetic_order": "antiferromagnetic", "kind_of_order_is_decided_in_this_method": false}, "notes_on_the_results": {"notes": ["Holes: 1.42 mₑ along a, 2.73 along b and 57 along c, with a harmonic mean of 2.76. Their density-of-states mass, with all bands and valleys, is 4.22 mₑ. At the edge's own wavevector, the next band of its spin lies 0.01 eV lower. Among the states within 0.1 eV of the edge, that vertical distance falls to zero.", "The gap of these bands, 0.97 eV, is well under HSE06's, 1.86, so their edges may be other states than the real ones, or have other shapes.", "The magnetic cell is twice as large as the crystal's primitive cell. That folds the bands, so the next band can be the same one, brought from another wavevector.", "The remaining notes are on the crystal's structure and ground state.", "The magnetic order is undecided, since the states that were compared may fill their orbitals differently.", "An earlier run with moments ended about 13 meV per atom below the ground state that is given, in a state of the electrons that the final runs didn't find again. So the crystal's energy is probably too high by about that, and the differences between its magnetic orders are in doubt.", "In its magnetic order, a distortion strains the crystal by up to 0.9% and shifts atoms by up to 0.02 Å, which is averaged out in the structure that is given."]}, "run_times": {"this_property": ["r²SCAN+rVV10 single point with band energies, 6 runs (20 atoms, 48 k-points, spin-polarised): from 3.5 min (bands at 168 k-points) to 12 min (bands at 320 k-points) on 16 vCPUs, summing to 39 min.", "BoltzTraP2, band interpolation and Boltzmann transport (20 atoms, 32 bands, 410 irreducible k-points): 6 s on 4 vCPUs (AMD EPYC).", "Together these used 10 vCPU-hours."]}}